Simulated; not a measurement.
{"formula": "Mn2Pd3Pt3", "space_group": "Pmmm", "property": "magnetic ground state among collinear orders", "method": {"name": "r²SCAN", "program": "dft", "known_error": "On metals of V to Ni other than oxides and halides in our tests, it told rightly whether a magnet has a net moment or is an antiferromagnet in 82 of 96, made strong magnets' net moments 14% too large on average, and gave moments to 13 of 22 that have no magnetic order. Its competing phases and elements may have used any of our builds. Put on one zero, their energies agreed within 0.13 meV per atom in nine of ten, but about one magnetic run in fifty ended in another state."}, "notes": ["The moments are spins alone, and a site's is that within a sphere whose radius is about 0.4 of its atom's shortest bond.", "A label such as Pd1 counts that element's sites, in the structure's order.", "The values with spin–orbit coupling rest on a further run, with no atom moved and the spins started along c. All the others leave it out.", "Plain r²SCAN's moments in the antiferromagnetic metals that we tested were about right where the measured ones are large, but 1 to 2 μB too high where those are about 2 μB or less. Plain r²SCAN also gives moments, small or large, to many metals that have no magnetic order."], "caution": "Some of these results are doubtful; see the notes after them.", "structure": {"cell": {"a": 3.906, "b": 3.903, "c": 7.811}, "sites": [["Mn", "2q", 0, 0, 0.2495], ["Pd", "1e", 0, 0.5, 0], ["Pd", "2t", 0.5, 0.5, 0.2494], ["Pt", "1b", 0.5, 0, 0], ["Pt", "1d", 0.5, 0, 0.5], ["Pt", "1g", 0, 0.5, 0.5]], "relaxed_in": "r²SCAN", "starting_structure": "a calculated one from the Alexandria database"}, "values": {"magnetic_order": "antiferromagnetic", "kind_of_order_is_decided_in_this_method": true, "net_moment_μB_per_formula_unit": 0.0, "site_moments_μB": {"Mn": [4.12, -4.12], "Pd1": [0.21, -0.21], "Pd2": [0.18, -0.18], "Pt1": [0.23, -0.23]}, "with_spin_orbit": {"sizes_of_spin_moments_μB": {"Mn": 4.11, "Pd": 0.19, "Pt": {"from": 0.0, "to": 0.22}}}, "without_it_on_the_same_k_points": {"sizes_of_spin_moments_μB": {"Mn": 4.12, "Pd": 0.2, "Pt": {"from": 0.0, "to": 0.24}}}, "list_of_orders": [{"order": "the ground state's order (spins opposed in 1/6 of the Mn–Mn pairs at 3.90 Å)", "energy_meV_per_magnetic_atom": -7.2}, {"order": "parallel spins", "energy_meV_per_magnetic_atom": 0}, {"order": "spins opposed in 2/3 of the Mn–Mn pairs at 3.90 Å", "energy_meV_per_magnetic_atom": 23}, {"order": "spins opposed in 1/3 of the Mn–Mn pairs at 3.90 Å", "energy_meV_per_magnetic_atom": 25}, {"order": "spins opposed in all of the Mn–Mn pairs at 3.90 Å", "energy_meV_per_magnetic_atom": 136}]}, "ground_state": {"method": "r²SCAN", "program": "dft", "energy_above_hull_meV_per_atom": 0}, "notes_on_the_results": {"notes": ["By their coarse meshes of k-points, the list's energies can be several meV off.", "Spins are opposed in 1/6 of the Mn–Mn pairs at 3.90 Å and in 1/3 at 5.52 Å. The spins form (001) layers 3.9 Å apart, two up and two down.", "This is the lowest state found from 17 collinear starts. The list's distances and energies, per Mn, are from rougher runs with fewer k-points, on the structure relaxed from parallel spins. With the two compared states relaxed and with the full k-points, this state lies 4.3 meV per Mn below parallel spins. The list leaves out further states, from +1.8 up."]}}